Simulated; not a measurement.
{"formula": "Mn2Co3Zn3", "space_group": "Pmmm", "property": "magnetic moments under pressure", "method": {"name": "r²SCAN, from cells of slightly less and more volume with the shape and atoms relaxed, at 0 K", "program": "dft", "known_error": "In our tests of r²SCAN on three strongly magnetic metals, the net moment's fall with pressure was within 12% of the measured one in two of them, but three times too small in YFe₂, and in 29 crystals whose d ln m/d ln V was 1 or more, another meta-GGA found no magnetic order in half, and typically differed by a factor of two in the rest."}, "notes": ["The remaining notes are on the crystal's structure and ground state.", "r²SCAN puts the magnetic metals Cr, Fe and Co too low in energy beside many of their compounds, so one that has been made can seem unstable, most of all where that element is among its competing phases.", "r²SCAN can give a metal moments that are too large, or that the real one lacks, and can choose the wrong order."], "values": {"log_moment_slope_with_log_volume": 0.51, "hydrostatic_bulk_modulus_GPa": 139}, "structure": {"cell": {"a": 3.464, "b": 3.779, "c": 7.59}, "sites": [["Mn", "2q", 0, 0, 0.2455], ["Co", "1b", 0.5, 0, 0], ["Co", "1d", 0.5, 0, 0.5], ["Co", "1e", 0, 0.5, 0], ["Zn", "1g", 0, 0.5, 0.5], ["Zn", "2t", 0.5, 0.5, 0.2446]], "relaxed_in": "r²SCAN", "starting_structure": "a calculated one from the Alexandria database"}, "ground_state": {"method": "r²SCAN", "program": "dft", "energy_above_hull_meV_per_atom": 35, "magnetic_order": "ferromagnetic"}, "notes_on_the_results": {"notes": ["With 2% less and more volume (steps of 0.02 in ln V), and the shape and atoms relaxed, in the same magnetic order, the pressure changes by +2.90 and −2.66 GPa, which is a bulk modulus of 139 GPa. Each 1% of volume changes a by 0.17%, b by 0.38% and c by 0.44%.", "The integral of the spin density's size, which is 1.67 μB per atom, changes by −1.03% when squeezed and by +1.00% when stretched, so d ln m/d ln V is 0.51. The net moment changes by −0.092 and +0.087 μB per formula unit."]}, "run_times": {"this_property": ["r²SCAN relaxation in a fixed cell, 8 runs (8 atoms, 880 k-points, spin-polarised): from 17 s (1 step) to 67 s (3 steps) on 16 vCPUs (Intel Xeon), summing to 5.3 min."]}}